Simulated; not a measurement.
{"series": "AlClF* → AlF* + Cl*, on the clean faces of conductors", "what_changes": "the face", "about": "These values are gathered from the members' own records, and the series may have further members that aren't given here. A pair of members is compared in the methods that have both. The methods disagree on it if two put it in opposite orders, each by more than any stated margin, and it's otherwise too close to tell if one is within that margin. Signs are counted likewise. A percentage is null where the mean size is within the margin. Agreement between methods doesn't show that they're right.", "quantities": [{"quantity": "the reaction's energy, in eV", "methods_and_checks": ["Plane-wave PAW DFT. rev-vdW-DF2 made the structures and vibrations, from starts that learned potentials proposed, and r²SCAN+rVV10, optB88-vdW and RPBE are single points on those structures. optB88-vdW is close kin to rev-vdW-DF2, so their agreement shows little, and RPBE has no dispersion, so it binds large fragments too weakly. A star marks what is adsorbed. Each fragment is alone in its cell on a clean face, where a film that grows is crowded and rough. Energies are electronic, with no zero-point energy unless they say so. Against 9 binding energies of H, O and small molecules on Ru, Rh and Ir, derived from measurements, the mean absolute error was 0.33 eV (29% of the mean size) in rev-vdW-DF2, 0.49 (43%) in r²SCAN+rVV10, 0.33 (29%) in optB88-vdW and 0.29 (25%) in RPBE. In rev-vdW-DF2, all of them were too strong. RPBE's error is mostly that of NH₃ and two alkanes, which it binds too weakly or not at all. In rev-vdW-DF2, 7 differences between them of over 0.2 eV (0.61 on average) were 25% off, and 100% had the right sign. So rev-vdW-DF2 missed our pass mark (0.2 eV and 25%, with differences under 50% off and 85% right in sign). Trends between faces are barely tested. No measured case had a halogen, a precursor or a large ligand, or was on Mo or a compound. In all 26 whole reactions that were checked against tabulated enthalpies (of metal halides, carbonyls and RuO₄), all four methods put the way from the gaseous precursor to the film too far uphill, by a mean 1.6 to 1.9 eV a molecule (47% to 57% of the mean size). Their spread doesn't show this error, and how it's shared among the steps is unknown."], "members": [{"member": "Al₃Ta(110)", "rev-vdW-DF2": 0.6, "r²SCAN+rVV10": 0.79, "optB88-vdW": 0.62, "RPBE": 0.45}, {"member": "Al₃Ti(110)", "rev-vdW-DF2": 0.45, "r²SCAN+rVV10": 0.52, "optB88-vdW": 0.47, "RPBE": 0.41}, {"member": "CoAl(110)", "rev-vdW-DF2": -0.31, "r²SCAN+rVV10": -0.35, "optB88-vdW": -0.24, "RPBE": -0.18}, {"member": "D0₂₃-ZrAl₃(110)", "rev-vdW-DF2": 0.23, "r²SCAN+rVV10": 0.21, "optB88-vdW": 0.27, "RPBE": 0.17}, {"member": "IrAl(110)", "rev-vdW-DF2": 0.26, "r²SCAN+rVV10": 0.24, "optB88-vdW": 0.36, "RPBE": 0.36}, {"member": "NiAl(100)", "rev-vdW-DF2": -0.45, "r²SCAN+rVV10": -0.41, "optB88-vdW": -0.44, "RPBE": -0.47}, {"member": "NiAl(110)", "rev-vdW-DF2": 0.56, "r²SCAN+rVV10": 0.54, "optB88-vdW": 0.63, "RPBE": 0.68}, {"member": "Ni₂Al₃(10-11)", "rev-vdW-DF2": -0.42, "r²SCAN+rVV10": -0.41, "optB88-vdW": -0.38, "RPBE": -0.51}, {"member": "RhAl(110)", "rev-vdW-DF2": 0.03, "r²SCAN+rVV10": -0.03, "optB88-vdW": 0.12, "RPBE": 0.17}, {"member": "RuAl(100)", "rev-vdW-DF2": 0.24, "r²SCAN+rVV10": 0.36, "optB88-vdW": 0.23, "RPBE": 0.12}, {"member": "RuAl(110)", "rev-vdW-DF2": -0.16, "r²SCAN+rVV10": -0.18, "optB88-vdW": -0.1, "RPBE": -0.02}, {"member": "γ-TiAl(110)", "rev-vdW-DF2": 0.39, "r²SCAN+rVV10": 0.48, "optB88-vdW": 0.41, "RPBE": 0.39}], "agreement": {"margin": 0.05, "all methods but RPBE": {"on_each_member's_sign": {"agree": 11, "disagree": 0, "too_close_to_tell": 1}, "on_each_pair's_order": {"agree": 58, "disagree": 1, "too_close_to_tell": 7}}, "all methods": {"on_each_member's_sign": {"agree": 10, "disagree": 0, "too_close_to_tell": 2}, "on_each_pair's_order": {"agree": 54, "disagree": 2, "too_close_to_tell": 10}}, "r²SCAN+rVV10 against rev-vdW-DF2": {"on_each_member's_sign": {"agree": 11, "disagree": 0, "too_close_to_tell": 1}, "on_each_pair's_order": {"agree": 59, "disagree": 0, "too_close_to_tell": 7}, "mean_difference": 0.0283, "mean_absolute_difference_as_percent_of_the_mean_size": 17.1, "mean_absolute_difference_in_changes_between_members_as_percent_of_their_mean_size": 19.3}, "optB88-vdW against rev-vdW-DF2": {"on_each_member's_sign": {"agree": 11, "disagree": 0, "too_close_to_tell": 1}, "on_each_pair's_order": {"agree": 60, "disagree": 0, "too_close_to_tell": 6}, "mean_difference": 0.0442, "mean_absolute_difference_as_percent_of_the_mean_size": 13.4, "mean_absolute_difference_in_changes_between_members_as_percent_of_their_mean_size": 9.1}, "RPBE against rev-vdW-DF2": {"on_each_member's_sign": {"agree": 10, "disagree": 0, "too_close_to_tell": 2}, "on_each_pair's_order": {"agree": 55, "disagree": 0, "too_close_to_tell": 11}, "mean_difference": 0.0125, "mean_absolute_difference_as_percent_of_the_mean_size": 27.1, "mean_absolute_difference_in_changes_between_members_as_percent_of_their_mean_size": 28.9}}}, {"quantity": "the barrier, as the rise from the reactants to the highest of them, the top and the products, in eV", "methods_and_checks": ["Plane-wave PAW DFT. rev-vdW-DF2 made the structures and vibrations, from starts that learned potentials proposed, and r²SCAN+rVV10, optB88-vdW and RPBE are single points on those structures. optB88-vdW is close kin to rev-vdW-DF2, so their agreement shows little, and RPBE has no dispersion, so it binds large fragments too weakly. A star marks what is adsorbed. Each fragment is alone in its cell on a clean face, where a film that grows is crowded and rough. Energies are electronic, with no zero-point energy unless they say so. Against 15 barriers of small molecules on Ru, Rh, Ir and NiAl, derived from measurements (three are those of functionals that match molecular beams, one of them RPBE), the mean absolute error was 0.41 eV (46% of the mean size) in rev-vdW-DF2, 0.50 (55%) in r²SCAN+rVV10, 0.35 (39%) in optB88-vdW and 0.16 (18%) in RPBE. On average rev-vdW-DF2 put the 7 from the gas 0.56 eV (77%) too low, the 5 splittings on the surface 0.29 eV (31%) too low and the 3 recombinations 0.28 eV (22%) too high. In rev-vdW-DF2, 29 differences between them of over 0.2 eV (0.87 on average) were 58% off, and 86% had the right sign. So rev-vdW-DF2 missed our pass mark (0.2 eV and 25%, with differences under 50% off and 85% right in sign). RPBE met it. Trends between faces are barely tested. No measured case had a halogen, a precursor or a large ligand, or was on Mo or a silicide. In all 26 whole reactions that were checked against tabulated enthalpies (of metal halides, carbonyls and RuO₄), all four methods put the way from the gaseous precursor to the film too far uphill, by a mean 1.6 to 1.9 eV a molecule (47% to 57% of the mean size). Their spread doesn't show this error, and how it's shared among the steps is unknown."], "members": [{"member": "Al₃Ta(110)", "rev-vdW-DF2": 0.72, "r²SCAN+rVV10": 0.88, "optB88-vdW": 0.72, "RPBE": 0.81}, {"member": "Al₃Ti(110)", "rev-vdW-DF2": 0.45, "r²SCAN+rVV10": 0.55, "optB88-vdW": 0.48, "RPBE": 0.45}, {"member": "CoAl(110)", "rev-vdW-DF2": 0.17, "r²SCAN+rVV10": 0.18, "optB88-vdW": 0.2, "RPBE": 0.24}, {"member": "D0₂₃-ZrAl₃(110)", "rev-vdW-DF2": 0.37, "r²SCAN+rVV10": 0.46, "optB88-vdW": 0.4, "RPBE": 0.37}, {"member": "IrAl(110)", "rev-vdW-DF2": 0.41, "r²SCAN+rVV10": 0.41, "optB88-vdW": 0.48, "RPBE": 0.5}, {"member": "NiAl(100)", "rev-vdW-DF2": 0.23, "r²SCAN+rVV10": 0.41, "optB88-vdW": 0.23, "RPBE": 0.28}, {"member": "NiAl(110)", "note": "On a rigid slab the saddle has no imaginary mode, so its lowest one is left out of the rates.", "rev-vdW-DF2": 0.6, "r²SCAN+rVV10": 0.61, "optB88-vdW": 0.66, "RPBE": 0.72}, {"member": "Ni₂Al₃(10-11)", "rev-vdW-DF2": 0.25, "r²SCAN+rVV10": 0.27, "optB88-vdW": 0.27, "RPBE": 0.3}, {"member": "RhAl(110)", "rev-vdW-DF2": 0.25, "r²SCAN+rVV10": 0.24, "optB88-vdW": 0.3, "RPBE": 0.34}, {"member": "RuAl(100)", "rev-vdW-DF2": 0.39, "r²SCAN+rVV10": 0.56, "optB88-vdW": 0.34, "RPBE": 0.36}, {"member": "RuAl(110)", "rev-vdW-DF2": 0.13, "r²SCAN+rVV10": 0.11, "optB88-vdW": 0.16, "RPBE": 0.2}, {"member": "γ-TiAl(110)", "rev-vdW-DF2": 0.46, "r²SCAN+rVV10": 0.55, "optB88-vdW": 0.47, "RPBE": 0.46}], "agreement": {"margin": 0.05, "all methods but RPBE": {"on_each_member's_sign": {"agree": 12, "disagree": 0}, "on_each_pair's_order": {"agree": 49, "disagree": 3, "too_close_to_tell": 14}}, "all methods": {"on_each_member's_sign": {"agree": 12, "disagree": 0}, "on_each_pair's_order": {"agree": 48, "disagree": 3, "too_close_to_tell": 15}}, "r²SCAN+rVV10 against rev-vdW-DF2": {"on_each_member's_sign": {"agree": 12, "disagree": 0}, "on_each_pair's_order": {"agree": 51, "disagree": 0, "too_close_to_tell": 15}, "mean_difference": 0.0667, "mean_absolute_difference_as_percent_of_the_mean_size": 19.4, "mean_absolute_difference_in_changes_between_members_as_percent_of_their_mean_size": 42.3}, "optB88-vdW against rev-vdW-DF2": {"on_each_member's_sign": {"agree": 12, "disagree": 0}, "on_each_pair's_order": {"agree": 54, "disagree": 0, "too_close_to_tell": 12}, "mean_difference": 0.0233, "mean_absolute_difference_as_percent_of_the_mean_size": 8.6, "mean_absolute_difference_in_changes_between_members_as_percent_of_their_mean_size": 17.4}, "RPBE against rev-vdW-DF2": {"on_each_member's_sign": {"agree": 12, "disagree": 0}, "on_each_pair's_order": {"agree": 53, "disagree": 0, "too_close_to_tell": 13}, "mean_difference": 0.05, "mean_absolute_difference_as_percent_of_the_mean_size": 14.9, "mean_absolute_difference_in_changes_between_members_as_percent_of_their_mean_size": 26.9}}}]}